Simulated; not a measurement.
{"formula": "Co2GaGe2", "space_group": "P-3m1", "property": "surface energy and work function", "of": {"face": "(0 0 0 1)", "termination": "Ge, with Co at 0.92 Å beneath it as cut"}, "method": {"name": "r²SCAN on a slab", "program": "dft", "known_error": "In our r²SCAN tests, work functions were 0.2 eV too low on average and up to 0.7 (37 faces of 16 crystals), and five elements' mean surface energies within 21% of measurement; compounds' are untested."}, "notes": ["The slab has no spin, so any moment that Co would take up at the face is left out.", "The surface stress is rough: in our test on one face of a metal, it went from 0.8 to 1.9 N/m with the mesh and the thickness.", "The cut breaks 21.1 Ge–Ge (2.74 Å) and 14.1 Co–Ge (2.36 Å) bonds per nm², for the two new faces together.", "The slab is bare and stoichiometric. A learned potential (PET-OMat) chose its cut and starting positions, from which r²SCAN relaxed it. A reconstruction may have been missed, and no other thickness was tried.", "The remaining notes are on the crystal's structure and ground state.", "r²SCAN puts the magnetic metals Cr, Fe and Co too low in energy beside many of their compounds, so one that has been made can seem unstable, most of all where that element is among its competing phases."], "structure": {"cell": {"a": 4.053, "c": 4.718}, "sites": [["Co", "2d", "1/3", "2/3", 0.1523], ["Ga", "1a", 0, 0, 0], ["Ge", "2d", "1/3", "2/3", 0.6518]], "relaxed_in": "r²SCAN", "starting_structure": "a calculated one from the Alexandria database", "slab": {"atoms": 15, "thickness_A": 14.2, "surface_cell": {"a": 4.05, "b": 4.05, "gamma": 120.0}}}, "values": {"surface_energy_J_per_m2": 1.17, "work_function_eV": 4.84, "tensile_surface_stress_averaged_over_directions_N_per_m": 4.1, "outer_atoms_move_out_from_slab_middle_A": {"Ge": 0.0}}, "ground_state": {"method": "r²SCAN", "program": "dft", "energy_above_hull_meV_per_atom": 50, "magnetic_order": "none"}, "run_times": {"this_property": ["The learned potential PET-OMat, first guess at the structure, which DFT may not use (5 atoms): 8 s on 4 vCPUs (AMD EPYC).", "The learned potential PET-OMat, screening and relaxations of candidate slabs, 3 runs (at most 112 atoms): from 35 s (1 face) to 3.4 min (13 faces) on 16 vCPUs (AMD EPYC), summing to 4.6 min.", "r²SCAN relaxation in a fixed cell (15 atoms, 81 k-points, cell with vacuum, 5 steps): 17 s on 4 vCPUs (Intel Xeon 6975P-C).", "r²SCAN relaxation in a fixed cell, 2 runs (cell with vacuum): 30 s (30 atoms, 81 k-points, 4 steps) and 91 s (40 atoms, 40 k-points, 6 steps) on 16 vCPUs (AMD EPYC).", "r²SCAN single point, 3 runs: from 12 s (5 atoms, 14×14×14 k-mesh) to 70 s (5 atoms, 4,704 k-points) on 4 vCPUs, summing to 2.0 min.", "r²SCAN single point, 2 runs: 4 s (40 atoms, 84 k-points, cell with vacuum) and 5 s (10 atoms, 1,596 k-points) on one H100 GPU.", "r²SCAN single point (30 atoms, 196 k-points, cell with vacuum): 47 s on 16 vCPUs (AMD EPYC).", "r²SCAN relaxation in a fixed cell (20 atoms, 72 k-points, cell with vacuum, 6 steps): 4.4 min on 4 vCPUs (Intel Xeon Platinum 8488C).", "r²SCAN single point, 2 runs: 2.8 min (20 atoms, 168 k-points, cell with vacuum) and 2.9 min (5 atoms, 3,192 k-points) on 4 vCPUs (Intel Xeon).", "Together these used 2.8 vCPU-hours and 9 s of an H100.", "These runs were for 4 cuts of its faces together."]}}